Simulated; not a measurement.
{"formula": "AlSiO3", "space_group": "P-31m", "property": "lattice thermal conductivity", "of": {"temperature_K": 300}, "method": {"name": "the phonons' Boltzmann equation with three-phonon, four-phonon and isotope scattering, and wave-like tunnelling between branches, on forces from r²SCAN", "program": "The DFT code, phono3py 4.13 and FourPhonon 1.3, with our own scripts for the force constants", "known_error": "In our test of r²SCAN near 300 K on 44 crystals that are bonded in three dimensions, it lay typically 13% above single crystals' measured values and 50% above polycrystals', and one in ten was off by a factor of 2."}, "notes": ["The crystal is taken as perfectly ordered, and any mixing of its elements on one kind of site, as in a solid solution, would usually lower the conductivity, and greatly if their masses differ widely.", "The conductivity is a mean over directions, for the perfect lattice as it is at 0 K, whether or not that survives to this temperature.", "The force constants were fitted to the forces in 96 randomly displaced supercells, with Born charges found by perturbation theory with r²SCAN.", "The strongest bonds set the cubic forces' share, which says little of a loosely held atom.", "The carriers' medians are weighted by the heat that each mode carries, and that of the free path needn't be the product of the other two. These medians follow whichever modes still carry the heat, so more scattering can raise them.", "Branches are counted from the lowest at each wavevector.", "The phonons' mesh has 1,089 wavevectors, and a listed mode's share of the heat is that of all its equivalent wavevectors together. The modes nearest Γ also stand for the longer waves that the mesh misses, so their shares, and those of the lowest frequencies, depend on the mesh.", "Tunnelling between branches is in the conductivity, and is left out of the shares of the heat and of the medians.", "The grains' walls are taken to scatter every phonon. The values by axis within one grain have the bulk crystal's tunnelling.", "Wavevectors q are in the reciprocal axes of the conventional cell.", "The remaining notes are on the crystal's structure and ground state.", "The gap in r²SCAN is typically 20 to 30% too narrow, by our tests."], "values": {"conductivity_W_per_m_K": 61, "conductivity_by_axis_W_per_m_K": {"a": 69, "b": 69, "c": 46}, "isotopically_pure_conductivity_W_per_m_K": 61, "conductivity_in_100_nm_grains_W_per_m_K": 26, "conductivity_by_axis_within_one_100_nm_grain_W_per_m_K": {"a": 33, "b": 33, "c": 12}, "frequency_below_which_heat_is_carried_in_100_nm_grains_cm-1": {"50%": 188, "90%": 398}, "percent_of_heat_by_the_lowest_three_branches_in_100_nm_grains": 69, "lattice_thermal_diffusivity_mm2_per_s": 26, "isochoric_heat_capacity_MJ_per_m3_K": 2.37, "heat_carriers": {"median_free_path_nm": 140, "median_speed_km_per_s": 6.0, "median_lifetime_ps": 24, "percent_of_heat_capacity_that_carries_half_the_heat": 1.3}, "frequency_below_which_heat_is_carried_cm-1": {"50%": 114, "90%": 309}, "percent_of_heat_by_frequency_cm-1": {"0 to 50": 7, "50 to 100": 36, "100 to 150": 19, "150 to 200": 14, "200 to 250": 9, "250 to 300": 5, "300 to 350": 3, "350 to 400": 3, "over 400": 4}, "percent_of_heat_by_branch": {"1": 26, "2": 31, "3": 28, "4": 4, "5": 1, "6": 1, "7 to 30": 10}, "modes_that_carry_the_most_heat": [{"branch": 2, "at": "q = (1/11, 0, 1/9)", "equivalent_wavevectors": 12, "frequency_cm-1": 58, "speed_km_per_s": 6.0, "lifetime_ps": 160, "percent_of_heat": 6.2}, {"branch": 3, "at": "q = (1/11, 0, 1/9)", "equivalent_wavevectors": 12, "frequency_cm-1": 92, "speed_km_per_s": 9.7, "lifetime_ps": 50, "percent_of_heat": 5.1}, {"branch": 3, "at": "q = (1/11, 0, 0)", "equivalent_wavevectors": 6, "frequency_cm-1": 81, "speed_km_per_s": 11, "lifetime_ps": 51, "percent_of_heat": 3.8}, {"branch": 3, "at": "q = (0, 0, 1/9)", "equivalent_wavevectors": 2, "frequency_cm-1": 59, "speed_km_per_s": 8.7, "lifetime_ps": 220, "percent_of_heat": 3.5}, {"branch": 1, "at": "q = (1/11, 0, 0)", "equivalent_wavevectors": 6, "frequency_cm-1": 32, "speed_km_per_s": 4.5, "lifetime_ps": 230, "percent_of_heat": 3.0}, {"branch": 1, "at": "q = (1/11, 0, 1/9)", "equivalent_wavevectors": 12, "frequency_cm-1": 56, "speed_km_per_s": 6.6, "lifetime_ps": 61, "percent_of_heat": 2.9}, {"branch": 2, "at": "q = (1/11, 0, 0)", "equivalent_wavevectors": 6, "frequency_cm-1": 51, "speed_km_per_s": 6.8, "lifetime_ps": 90, "percent_of_heat": 2.7}, {"branch": 2, "at": "q = (1/11, 0, 2/9)", "equivalent_wavevectors": 12, "frequency_cm-1": 88, "speed_km_per_s": 6.2, "lifetime_ps": 63, "percent_of_heat": 2.1}], "heat_capacity_weighted_anharmonic_linewidth_percent_of_frequency": 0.54, "cubic_forces_at_classical_thermal_displacements_percent_of_harmonic": 12, "four_phonon_percent_of_heat_carrying_phonons_scattering": 2, "tunnelling_percent_of_conductivity": 1}, "structure": {"cell": {"a": 4.712, "c": 5.587}, "sites": [["Al", "2c", "1/3", "2/3", 0], ["Si", "2e", 0, 0, 0.292], ["O", "6k", 0.33, 0, 0.1871]], "relaxed_in": "r²SCAN", "starting_structure": "a calculated one from the Alexandria database"}, "ground_state": {"method": "r²SCAN", "program": "dft", "energy_above_hull_meV_per_atom": 82, "magnetic_order": "none"}, "notes_on_the_results": {"notes": ["The conductivity would be 2% higher without four-phonon scattering, and 1% lower in the relaxation-time approximation.", "Our own correction for the longest sound waves, which phono3py's mesh samples poorly, gives 13% of the conductivity.", "By the fitted force constants, the lowest optical mode at Γ is 275 cm⁻¹, moving the atoms mostly along c, with 91% of its kinetic energy on Al; and the lowest mode of the waves that double the cell, at A, is 86 cm⁻¹, moving the atoms mostly perpendicular to c, with 50% of its kinetic energy on O, 28% on Al and 22% on Si.", "A separate calculation of its harmonic spectrum, by frozen waves, found no imaginary mode at its own wavevectors."]}, "run_times": {"this_property": ["Drawing of randomly displaced supercells: 1 s on 4 vCPUs (Intel Xeon).", "r²SCAN single point, 100 runs: from 5 s (40 atoms, 6 k-points) to 47 s (50 atoms, 6 k-points) on 4 vCPUs, summing to 20 min.", "r²SCAN DFPT permittivity and Born charges with their ground state (10 atoms, 100 k-points, further k-points of its own for the field's response): 8 s on 4 vCPUs (Intel Xeon Platinum 8488C).", "phono3py and FourPhonon, phonon Boltzmann transport with three-phonon scattering and randomly sampled four-phonon processes, after a fit of force constants to given forces (10 atoms, 1,089 three-phonon q-points): 4.8 min on 16 vCPUs (Intel Xeon).", "Together these used 2.6 vCPU-hours."]}}